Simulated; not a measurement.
{"step": "Ge• + H₂ → Ge–H + H", "site": "a dangling bond on Ge, backed by three O", "place": "5.1 Å into the amorphous GeO₂ from interface 1, Ge(001) under nitrided GeO₂", "stack": "nitrided GeO₂ on Ge(001)", "series": ["a molecule that passivates one dangling bond and frees an H atom (at H110, a dangling bond on Ge, backed by three O) in a stack of nitrided GeO₂ on Ge(001), by the molecule", "the step X• + H₂ → X–H + H (X is the site's own atom), at the dangling bonds in a stack of nitrided GeO₂ on Ge(001)"], "model": "The clean cell has 193 atoms and is 11.4 × 11.4 Å in the plane. It repeats 17 Å of Ge and 11 Å of amorphous GeO₂, with no vacuum. In the plane the Ge has r²SCAN's lattice constant (a = 5.677 Å). The film is one small, fully bonded network of about 3.6 g/cm³, which stands in for the glass. It has five N atoms near interface 1 and three near interface 2, but its band edges and permittivity are taken as the pure oxide's. The channel's atoms with one, two and three bonds to O or N number 1, 7 and 0 at interface 1, and 4, 3 and 1 at interface 2. The cell is one of 48 networks that were annealed by switching bonds under a model of springs, with four H atoms on chosen sorts of site. The learned potential PET-MAD relaxed the lowest, and r²SCAN chose among eight for a low energy, a clean gap, a small field in the channel and a usual density. The cell was aged until 47 anneals and pushes with PET-MAD proposed nothing that r²SCAN put 0.01 eV lower. r²SCAN then relaxed its atoms and its period. A real interface has many local structures, and this is only one.", "method": "Plane-wave PAW DFT in our DFT code, with waves that fade out about a cutoff of 510 eV and end at 561, the one k-point (¼, ¼, ¼) and 0.01 eV of Gaussian smearing. A model of springs sketched routes for this step, with its possible partners and the sides from which they meet. A learned potential followed those, and proposed 2 routes. The meta-GGA r²SCAN took a single point at each one's top, and relaxed the ends of each, with all atoms free in a fixed lattice. It ran a climbing-image nudged elastic band of five inner images on 1 of them. The screened hybrid HSE06 then relaxed that route's ends and band again. The values in the double range-separated hybrid HISS and the long-range corrected hybrid LC-ωPBE are single points on HSE06's structures. The values in r²SCAN+rVV10 and the GGA RPBE are single points on r²SCAN's structures. The periodic images of each stage's fitted dipole are removed by this study's own model of layered dielectrics. Every functional's start, top and end were solved with a search for lower electronic states. This is one step at one site of one model, and another mechanism can be lower. The energies have no vibrations, tunnelling or temperature.", "known_errors": "Against 10 measured activation energies of H₂'s reaction with dangling bonds and of the H's loss, with zero-point terms, HSE06 was 0.35 eV off on average (16% of their size). That missed our marks, but beat predicting no change between like cases. The others' mean misses were: HISS 0.36 eV (17%), r²SCAN 0.39 eV (18%). At the Si and Ge of a channel, its barriers counted from H₂ in the gas were on average 0.33 eV too low (21%), and its energies to free an H atom 0.48 eV too high (18%). Some of the measured barriers count from H₂ dissolved in the oxide, which could move that first error by 0.1 eV (6%) either way. Those are all in Si, SiGe, SiC or SiO₂, and no other material's, passivant's or step's energy was checked. In 162 cases drawn at random, a wider search from another seed found a top over 0.1 eV lower in r²SCAN for 11, by up to 1.05 eV (65% of its barrier). In 124 cases, VASP's r²SCAN barrier on the same structures differed by 0.01 eV on average (0.9%). A site alone was relaxed once from the clean stack's structure, with no search for lower forms. ", "notes": ["In HSE06 and r²SCAN the end reacted as it relaxed, so it was relaxed again with H194–H195 held apart, at about a learned potential's distance. It is no minimum, and energies that count from it depend on that distance.", "In HSE06 and r²SCAN the program warned that the band's barrier is doubtful.", "In HSE06 and r²SCAN no point of the path is higher than its end, which stands for the top."], "conventions": "The reaction energy is the end's less the start's. Each is this route's own local minimum, with the reactants or the products side by side, and their lowest form can lie well under it. Atoms keep their numbers in the clean stack, but for added ones and the site's own H, which follow those, and z runs across the layers. Each near atom is given in one periodic image, so a bond may cross the cell's edge. An IAO charge is an atom's charge in our DFT code's intrinsic atomic orbitals.", "bonds_in_HSE06": {"broken": ["H194–H195"], "formed": ["Ge109–H194"]}, "barrier_eV": {"HSE06": 0.94, "HISS": 0.82, "LC-ωPBE": 0.83, "r²SCAN": 0.97, "r²SCAN+rVV10": 0.96, "RPBE": 1.21}, "reverse_barrier_eV": {"HSE06": 0.0, "HISS": 0.0, "LC-ωPBE": 0.0, "r²SCAN": 0.0, "r²SCAN+rVV10": 0.0, "RPBE": 0.0}, "reaction_energy_eV": {"HSE06": 0.94, "HISS": 0.82, "LC-ωPBE": 0.83, "r²SCAN": 0.97, "r²SCAN+rVV10": 0.96, "RPBE": 1.21}, "eV over the neutral dangling bond alone and H₂ in the gas": {"start": {"HSE06": 0.13, "HISS": 0.09, "LC-ωPBE": 0.11, "r²SCAN": 0.06, "r²SCAN+rVV10": -0.04, "RPBE": 0.36}, "top": {"HSE06": 1.07, "HISS": 0.91, "LC-ωPBE": 0.94, "r²SCAN": 1.03, "r²SCAN+rVV10": 0.92, "RPBE": 1.56}, "end": {"HSE06": 1.07, "HISS": 0.91, "LC-ωPBE": 0.94, "r²SCAN": 1.03, "r²SCAN+rVV10": 0.92, "RPBE": 1.56}}, "eV over the neutral passivated site alone and a free H atom": {"start": {"HSE06": -0.82, "HISS": -0.72, "LC-ωPBE": -0.72, "r²SCAN": -1.03, "r²SCAN+rVV10": -1.09, "RPBE": -0.96}, "top": {"HSE06": 0.12, "HISS": 0.1, "LC-ωPBE": 0.12, "r²SCAN": -0.06, "r²SCAN+rVV10": -0.13, "RPBE": 0.25}, "end": {"HSE06": 0.12, "HISS": 0.1, "LC-ωPBE": 0.12, "r²SCAN": -0.06, "r²SCAN+rVV10": -0.13, "RPBE": 0.25}}, "reaction_energy_between_the_separated_parts_eV": {"HSE06": 0.95, "HISS": 0.81, "LC-ωPBE": 0.82, "r²SCAN": 1.09, "r²SCAN+rVV10": 1.05, "RPBE": 1.31}, "agreement_of_the_functionals": {"spread_of_the_barrier": "0.39 eV, or 41% of HSE06's barrier", "all_give_the_reaction_energy_one_sign": true}, "paths": {"HSE06": {"distance_along_it_angstrom": [0.0, 0.34, 0.67, 1.11, 1.42, 1.75, 2.14], "uncorrected_energy_eV": [0.0, 0.01, 0.04, 0.15, 0.5, 0.91, 0.94], "lengths_angstrom": {"Ge109–H194": [2.84, 2.63, 2.43, 2.15, 1.81, 1.56, 1.51], "H194–H195": [0.75, 0.75, 0.75, 0.76, 0.93, 1.4, 1.85]}}, "r²SCAN": {"distance_along_it_angstrom": [0.0, 0.33, 0.66, 0.98, 1.35, 1.71, 2.11], "uncorrected_energy_eV": [0.0, 0.01, 0.04, 0.11, 0.35, 0.89, 0.97], "lengths_angstrom": {"Ge109–H194": [2.83, 2.61, 2.43, 2.22, 1.87, 1.59, 1.51], "H194–H195": [0.74, 0.75, 0.75, 0.76, 0.85, 1.35, 1.85]}}}, "hydrogen's_vibrations_in_r²SCAN": {"moving_atoms_with_all_others_held": ["H194", "H195"], "harmonic_modes_per_cm": {"start": [221, 276, 300, 379, 430, 4360], "top": [29, 237, 345, 699, 731, 2079], "end": [29, 237, 345, 699, 731, 2079], "H₂ in the gas": [4437]}, "zero_point_energy_to_add_eV": {"barrier": {"H": -0.114, "D": -0.081}, "top_over_H₂_in_the_gas": {"H": -0.02, "D": -0.01}, "reverse_barrier": {"H": 0.0, "D": 0.0}, "reaction_energy": {"H": -0.114, "D": -0.081}}}, "electrons_in_HSE06": {"gap of Ge, eV": 0.67, "start": {"iao_charges": {"H194": 0.0, "H195": 0.01, "Ge109": 1.24}, "hirshfeld_spins": {"Ge109": 0.55, "O155": 0.13, "O158": 0.12}, "localised orbitals over the valence edge of Ge": [{"eV": -1.25, "spin": "up", "filling": 1.0, "largest_shares": {"Ge109": 0.38, "O155": 0.12, "O158": 0.11, "O143": 0.06}}, {"eV": 1.26, "spin": "down", "filling": 0.0, "largest_shares": {"Ge109": 0.36, "O155": 0.1, "O158": 0.09}}]}, "top": {"iao_charges": {"H194": -0.1, "H195": 0.01, "Ge109": 1.38}, "hirshfeld_spins": {"H195": 0.74}, "localised orbitals over the valence edge of Ge": [{"eV": -2.41, "spin": "up", "filling": 1.0, "largest_shares": {"H195": 0.27, "H194": 0.04}}]}, "end": {"iao_charges": {"H194": -0.1, "H195": 0.01, "Ge109": 1.38}, "hirshfeld_spins": {"H195": 0.74}, "localised orbitals over the valence edge of Ge": [{"eV": -2.41, "spin": "up", "filling": 1.0, "largest_shares": {"H195": 0.27, "H194": 0.04}}]}}, "ends_in_HSE06": {"start": [{"atom": "H194", "bonds_angstrom": {"H195": 0.746}}, {"atom": "H195", "bonds_angstrom": {"H194": 0.746}}, {"atom": "Ge109", "bonds_angstrom": {"O143": 1.752, "O158": 1.779, "O155": 1.786}, "bond_angles_degrees": [101.5, 107.8, 109.3]}], "end": [{"atom": "H194", "bonds_angstrom": {"Ge109": 1.512}}, {"atom": "H195", "bonds_angstrom": {}}, {"atom": "Ge109", "bonds_angstrom": {"H194": 1.512, "O143": 1.738, "O158": 1.758, "O155": 1.766}, "bond_angles_degrees": [101.9, 106.6, 110.1, 110.2, 111.1, 116.3]}]}, "near_atoms_in_HSE06_angstrom": {"start": {"H195": [-0.15, -0.12, -0.49], "H194": [0.5, 0.06, -0.17], "O169": [-1.7, 1.87, 0.45], "O151": [0.31, -2.27, 1.58], "O182": [-1.91, -0.61, 1.98], "O144": [2.39, 0.89, 1.31], "O190": [-1.52, -2.32, -0.62], "O156": [-1.75, 1.04, -2.16], "Ge130": [-0.09, -3.06, 0.06], "Ge111": [-2.56, 0.96, 1.66], "Ge117": [-1.84, 2.47, -1.17], "Ge109": [2.79, -0.51, -1.75], "O164": [1.17, -3.0, -1.14], "Ge127": [-0.72, 0.93, -3.55], "O192": [0.76, 1.79, -3.3], "O142": [-0.5, -0.73, -3.88], "O155": [3.8, 0.83, -1.12], "Ge136": [4.02, 0.93, 0.61], "O143": [2.64, -0.34, -3.49], "O158": [3.74, -2.01, -1.63], "Ge121": [2.88, -3.42, -1.08], "Ge116": [3.81, 0.19, -4.66]}, "top, those over 0.1 Å from the start": {"H195": [0.0, 0.0, 0.0], "H194": [1.37, -0.41, -1.16], "O158": [3.64, -1.96, -1.6]}, "end, those over 0.1 Å from the start": {"H195": [0.0, 0.0, 0.0], "H194": [1.37, -0.41, -1.16], "O158": [3.64, -1.96, -1.6]}}, "run_times": ["r²SCAN relaxation in our DFT code (193 atoms): 110 s on 16 vCPUs (AMD EPYC).", "r²SCAN single point with a search for lower states in our DFT code, 4 runs (192 to 194 atoms): 179 to 504 s each on 16 vCPUs (AMD EPYC).", "sketches of the reaction's routes from a model of springs: 3 s on 2 vCPUs (AMD EPYC).", "searches for saddles and their ends with a learned potential, and not DFT (194 atoms): 48 s on one shared H100.", "r²SCAN single point in our DFT code, 2 runs (194 atoms): 99 to 235 s each on 16 vCPUs (AMD EPYC, Intel Xeon).", "r²SCAN relaxation of a reaction's end in our DFT code, 6 runs (192 to 194 atoms): 178 to 720 s each on 16 vCPUs (AMD EPYC, Intel Xeon).", "r²SCAN elastic band in our DFT code (194 atoms): 1,227 s on 32 vCPUs (AMD EPYC).", "HSE06 relaxation in our DFT code (193 atoms): 240 s on 32 vCPUs (AMD EPYC).", "HSE06 single point with a search for lower states in our DFT code, 2 runs (192 to 193 atoms): 44 to 81 s each on one H100.", "HSE06 relaxation of a reaction's end in our DFT code, 4 runs (192 to 194 atoms): 631 to 1,735 s each on 32 vCPUs (AMD EPYC, Intel Xeon).", "HSE06 elastic band in our DFT code (194 atoms): 3,737 s on 60 vCPUs (AMD EPYC).", "HSE06 single point with a search for lower states in our DFT code, 2 runs (194 atoms): 1,054 to 2,129 s each on 32 vCPUs (AMD EPYC, Intel Xeon).", "HISS single point with a search for lower states in our DFT code, 4 runs (192 to 194 atoms): 59 to 106 s each on one H100.", "RPBE single point with a search for lower states in our DFT code, 4 runs (192 to 194 atoms): 207 to 562 s each on 16 vCPUs (AMD EPYC, Intel Xeon).", "r²SCAN+rVV10 single point with a search for lower states in our DFT code, 4 runs (192 to 194 atoms): 242 to 772 s each on 16 vCPUs (AMD EPYC, Intel Xeon).", "LC-ωPBE single point with a search for lower states in our DFT code, 3 runs (193 to 194 atoms): 3,825 to 7,767 s each on 32 vCPUs (Intel Xeon).", "LC-ωPBE single point with a search for lower states in our DFT code (192 atoms): 165 s on one H100.", "r²SCAN displacements of hydrogen in our DFT code, 2 runs (194 atoms): 840 to 851 s each on 16 vCPUs (AMD EPYC, Intel Xeon)."]}